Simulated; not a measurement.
{"formula": "SrCaAgTe3", "space_group": "Cmcm", "property": "relaxed structure and formation energy", "method": {"name": "r²SCAN+rVV10", "program": "dft"}, "notes": ["A learned potential took the relaxation's first steps, and DFT finished it. No distortion of lower symmetry was looked for, except any that an order of spins or orbitals brings, so the crystal may be unstable against one.", "The values with spin–orbit coupling rest on a further run, with no atom moved. All the others leave it out.", "The hull is built from a list of measured and predicted phases of these elements, in the same method. Most of those were relaxed by a learned potential and then loosely by DFT, which in a few left the potential's cell as it was.", "In our tests the cohesive energies of 22 transition metals missed by 0.4 eV per atom on average, and a compound carries its elements' errors in proportion.", "The states at the Fermi level are averaged over about 0.1 eV.", "A label such as Te1 counts that element's sites, in the structure's order.", "Our list of phases has no other structure of this formula, so none was compared."], "values": {"formation_energy_eV_per_atom": -1.236, "energy_above_hull_meV_per_atom": 106, "cohesive_energy_eV_per_atom": 3.71, "band_gap_eV": 0.0, "states_at_fermi_level_per_eV_per_atom": 0.53, "unenhanced_sommerfeld_coefficient_mJ_per_K2_per_mol_of_atoms": 1.26, "density_g_per_cm3": 5.53, "volume_Å3_per_atom": 30.93, "magnetic_order": "none", "formation_energy_with_spin_orbit_eV_per_atom": -1.24, "band_gap_with_spin_orbit_eV": 0.0, "states_at_fermi_level_with_spin_orbit_per_eV_per_atom": 0.53, "dimensions_of_bonding": 3, "is_polar": false, "nearest_neighbours_Å": {"Ag–Te": 2.78, "Ca–Te": 3.13, "Sr–Te": 3.35}, "neighbours": {"Ag": "4 Te at 2.78 Å [AgTe₄ tetrahedron, angles 102 to 113°]", "Sr": "8 Te (2 at 3.35, 4 at 3.38 and 2 at 3.91 Å) and 2 Ag at 3.84 Å", "Ca": "6 Te (2 at 3.13 and 4 at 3.18 Å) [CaTe₆ octahedron, angles 86 to 94°]", "Te1": "2 Ag at 2.78 Å (105° apart), 2 Ca at 3.13 Å and 2 Sr at 3.35 Å", "Te2": "1 Ag at 2.78 Å, 2 Ca at 3.18 Å and 3 Sr (2 at 3.38 and 1 at 3.91 Å)"}, "shortest_distances_of_other_pairs_Å": {"Ag–Ca": 3.64}, "lowest_mixture_of_other_formulas": [{"formula": "CaTe", "space_group": "Fm-3m", "share_of_atoms": 0.333, "formation_energy_eV_per_atom": -1.927, "structure_is_from": "the Materials Project"}, {"formula": "SrTe", "space_group": "Fm-3m", "share_of_atoms": 0.333, "formation_energy_eV_per_atom": -2.04, "structure_is_from": "the Materials Project"}, {"formula": "Ag2Te", "space_group": "P2_1/c", "share_of_atoms": 0.25, "formation_energy_eV_per_atom": -0.081, "structure_is_from": "the Materials Project"}, {"formula": "Te", "share_of_atoms": 0.083}], "energy_above_that_mixture_meV_per_atom": 106}, "structure": {"cell": {"a": 4.405, "b": 14.72, "c": 11.45}, "sites": [["Ag", "4c", 0, 0.4709, 0.25], ["Sr", "4c", 0, 0.7574, 0.25], ["Ca", "4a", 0, 0, 0], ["Te", "4c", 0, 0.0859, 0.25], ["Te", "8f", 0, 0.3518, 0.0615]], "relaxed_in": "r²SCAN+rVV10", "before_relaxation": {"source": "a calculated one from the Alexandria database", "space_group": "Cmcm", "cell": {"a": 4.452, "b": 14.806, "c": 11.596}, "sites": [["Ag", "4c", 0, 0.4713, 0.25], ["Sr", "4c", 0, 0.7588, 0.25], ["Ca", "4a", 0, 0, 0], ["Te", "4c", 0, 0.0867, 0.25], ["Te", "8f", 0, 0.3514, 0.062]]}}, "notes_on_the_results": {"notes": ["Through its 4 Te, Ag shares edges with 3 Sr and 4 Ca, and corners with 2 Ag (Ag–Te–Ag 105°) and 4 Sr. Through its 8 Te, Sr shares faces with 2 Sr, edges with 3 Ag, 4 Sr and 6 Ca, and corners with 4 Ag and 4 Ca. Through its 6 Te, Ca shares edges with 4 Ag, 6 Sr and 2 Ca, and corners with 4 Sr and 2 Ca (Ca–Te–Ca 132°).", "The formation energy is relative to fcc Ag, fcc Sr (ferromagnetic in r²SCAN+rVV10, unlike the real metal; the moments lower that metal by about 8 meV per Sr atom), fcc Ca and trigonal Te.", "No lower state came from starting with parallel spins."], "on_the_method": {"known_error": "On compounds with a large volume per atom in our tests, it missed measured formation enthalpies by 0.06 eV per atom and volumes by 1.7% on average. Its competing phases and elements may have used any of our builds. Put on one zero, their energies agreed within 0.13 meV per atom in nine of ten, but about one magnetic run in fifty ended in another state."}}, "run_times": {"relaxation_and_ground_state": ["The learned potential PET-MAD, first guess at the structure, which DFT may not use (12 atoms): 12 s on 4 vCPUs (Intel Xeon).", "r²SCAN+rVV10 single point, 2 runs (12 atoms): 18 s (96 k-points, light settings) and 26 s (24 k-points, spin-polarised) on 4 vCPUs (Intel Xeon).", "r²SCAN+rVV10 single point, 3 runs (12 atoms): from 8 s (96 k-points, spin-polarised, light settings) to 13 s (288 k-points) on 16 vCPUs (AMD EPYC), summing to 29 s.", "r²SCAN+rVV10 relaxation (12 atoms, 120 k-points, 5 steps): 12 s on 16 vCPUs (AMD EPYC).", "r²SCAN+rVV10 single point with band energies (12 atoms, 144 k-points, bands at 140 k-points): 33 s on 16 vCPUs (Intel Xeon).", "r²SCAN+rVV10 single point with density of states (12 atoms, 81 k-points, 648-point k-mesh for the density of states): 7 s on 16 vCPUs (AMD EPYC).", "r²SCAN+rVV10+SOC single point with density of states (12 atoms, 81 k-points, 648-point k-mesh for the density of states): 46 s on 16 vCPUs (AMD EPYC).", "Together these used 38 vCPU-minutes."]}}